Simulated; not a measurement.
{"film": "hydrogenated amorphous carbon (a-C:H) with 36% H", "guest": "Ti", "method": "Plane-wave PAW DFT in our DFT code, at Γ, in fixed periodic cells with one added atom of the guest. Many starts were proposed by a learned potential, and r²SCAN found every structure here, with a cutoff of 330 eV, coarse grids and a held total spin. Energies are single points at those structures, with a free spin and the program's search for lower electronic states, in r²SCAN, r²SCAN+rVV10 and PBEsol at 570 eV, and in HSE06 and DD-PBE0 at 510 eV. (The cutoffs are smooth, and the program's warnings quote their upper ends, 10% higher.) Another method may prefer another site, spin or path than r²SCAN's. DD-PBE0 is PBE0 with 1/ε∞ of exact exchange, here 0.27. A full shell with a wide gap was tested for a magnetic state only in r²SCAN. There is no spin–orbit coupling, and no thermal or zero-point term. A cell's highest filled and lowest empty Kohn–Sham levels are given where they lie at the guest, shifted for its images, which can put them outside the gap.", "cells": "The film is modelled by 5 periodic cells, with no surface, which were chosen from 12 for a low energy and a wide gap. Each was built from chosen groups, with no dangling bond, by Wooten, Winer and Weaire's bond switching on our own rough springs, at a chosen 1.75 g/cm³, so its chemistry is assumed, and a deposited film has more defects. The learned potential PET-MAD-S 1.6 then relaxed each, with or without a brief anneal, and kept whichever of 20 or more local disturbances lowered it, and r²SCAN+rVV10 relaxed it to zero stress. This record uses 2 of them.", "check_against_measurements": "We found no measured energy of solution or charge level to check these against. Ten ions' bonds in silica, two silicate glasses and As₂Se₃ were a mean of 3.7% from those in X-ray absorption, and mostly too long, which missed our mark of 3%. The measured ions have compensating charges nearby, which these lack, and six are in a glass of another composition.", "known_errors": "Cells scatter by a median 0.14 eV, and in 10 trials another seed's first search moved the stablest energy by a mean of 0.15 eV (each about 6% of a typical one), and at worst by 0.65 eV. In cells four times as large, 9 energies at charge +1 moved by a mean of 0.02 eV (about 1%), 16 at +2 by 0.10 eV (2%), and 10 at higher charges by 0.25 eV (5%), and at worst by 0.53 eV. About a tenth of charged sites have a potential that is centred away from the guest, and can be further off. VASP's r²SCAN, at the same structures, differed from 21 energies of solution by a mean of 0.04 eV (1.5%). A search twice as hard found a site over 0.1 eV lower for 16 of 81 charges, and ended that much higher for 3. Real films have rarer and deeper sites, and other defects, than a few small cells do, and their density may differ.", "film_alone": {"atoms_in_a_cell": {"C": 96, "H": 54}, "density_g_per_cm3": 1.75, "r²SCAN_permittivity_at_Γ_as_a_median_of_three_cells": {"static": 3.82, "optical": 3.73}, "gap_at_Γ_eV": {"r²SCAN": 2.42, "r²SCAN+rVV10": 2.41, "PBEsol": 2.22, "HSE06": 3.15, "DD-PBE0": 4.03}}, "definitions": "An energy of solution is that of moving one atom from its own crystal (hcp Ti, relaxed in each semilocal method on a dense mesh), or from the vacuum, to the lowest site found in a cell. Any electrons go to or from the middle of that method's gap. A real contact sets another Fermi level, and each eV higher adds the charge × 1 eV, so a negative energy needn't mean that the metal dissolves. A charge is the whole cell's, and needn't be the guest's oxidation state. Its images are corrected by Kumagai and Oba's scheme. Charges from 0 to +2 were tried. A learned potential relaxed over 100 starts in a cell, in its voids and its bonds, and at each charge r²SCAN relaxed the lowest few and some others. The guest replaces no atom, so a slow reaction with the film could end lower. A charge has values only if r²SCAN leaves no loose electron, hole or spin in the film in at least half of the cells, though the film's own bonds may take up or give a pair of electrons. A level under 0 or over the gap lies in a band. Two of the film's atoms count as bonded up to 0.33 Å over their covalent radii's sum, unless both are Si, Ge, B or P and they share two or more N, O or C neighbours. A bond is listed as broken or made only if their distance also changes by over 0.5 Å, and a metal's contacts with metals, Si or Ge aren't listed.", "stablest_charge_at_mid-gap": {"r²SCAN": "0", "r²SCAN+rVV10": "0", "PBEsol": "0", "HSE06": "0", "DD-PBE0": "0"}, "its_mean_energy_of_solution_eV": {"from_its_crystal": {"r²SCAN": 0.14, "r²SCAN+rVV10": 0.03, "PBEsol": 0.13}, "from_the_free_atom": {"r²SCAN": -4.51, "r²SCAN+rVV10": -4.85, "PBEsol": -5.7, "HSE06": -3.95, "DD-PBE0": -3.87}}, "references'_moments_μB": {"the_free_atom": {"r²SCAN": 4.0, "r²SCAN+rVV10": 4.0, "PBEsol": 4.0, "HSE06": 2.0, "DD-PBE0": 2.0}}, "mean_charge_levels_over_the_valence_edge_eV": {"r²SCAN": {"+2/+1": -0.91, "+1/0": 0.26}, "r²SCAN+rVV10": {"+2/+1": -0.9, "+1/0": 0.25}, "PBEsol": {"+2/+1": -0.99, "+1/0": 0.16}, "HSE06": {"+2/+1": -0.57, "+1/0": 0.66}, "DD-PBE0": {"+2/+1": -0.14, "+1/0": 1.1}}, "methods_agree_on": {"the_stablest_charge": true, "the_sign_from_its_crystal": true, "the_sign_from_the_free_atom": true}, "by_charge": {"0": {"mean_from_its_crystal_eV": {"r²SCAN": 0.14, "r²SCAN+rVV10": 0.03, "PBEsol": 0.13}, "mean_from_the_free_atom_eV": {"r²SCAN": -4.51, "r²SCAN+rVV10": -4.85, "PBEsol": -5.7, "HSE06": -3.95, "DD-PBE0": -3.87}, "r²SCAN_lowest_sites": {"cell 1": {"from_its_crystal_eV": 0.69, "the_same_in_VASP_6.6.1_eV": 0.68, "film's_bonds_changed": {"broken": {"C–H": 1}}, "neighbours_Å": "H 1.77, C 2.02, C 2.06, C 2.07, H 2.47", "guest's_Bader_charge_e": 1.68, "cell's_moment_μB": 0, "lowest_empty_level": {"over_the_film's_valence_edge_eV": 2.32, "share_on_the_guest": 0.4}, "atoms_within_3.6_Å_of_the_guest_xyz": "H 0.80 -0.22 -1.57; C -0.30 -1.02 1.72; C -2.04 0.23 0.17; C 1.35 0.88 1.28; C 0.56 2.01 1.02; C -1.69 1.59 0.23; C -1.77 -0.56 1.50; C 0.60 0.06 2.35; H 0.68 -2.19 -0.93; H 0.87 2.80 0.34; H 2.86 -0.66 -0.53; C 2.74 0.49 1.24; C -0.41 2.28 2.16; H -1.83 -2.56 0.88; H -0.84 2.94 -1.16; H 1.33 -0.46 2.96; C -0.09 -2.47 2.18; C -1.86 2.25 1.59; C -1.85 2.62 -0.89; H -1.12 -0.75 -3.05; C -2.53 -1.82 1.22; C -0.04 1.17 3.16; C 3.35 -0.31 0.37; C -3.36 -0.28 -0.40; H -0.44 -3.11 1.37; H 1.98 -1.89 2.10; H -0.59 1.75 -3.03; C 0.87 -3.18 -1.37"}, "cell 2": {"from_its_crystal_eV": -0.42, "film's_bonds_changed": {"broken": {"C–C": 1}}, "neighbours_Å": "C 2.10, H 2.13, C 2.15, C 2.16, C 2.17, C 2.20, C 2.29, C 2.31", "guest's_Bader_charge_e": 1.62, "cell's_moment_μB": 0, "highest_filled_level": {"over_the_film's_valence_edge_eV": 0.14, "share_on_the_guest": 0.28}, "atoms_within_3.6_Å_of_the_guest_xyz": "C -0.09 -0.16 2.09; H 0.85 -1.71 0.94; C -0.52 -1.75 -1.15; C -0.28 1.81 -1.15; C -0.61 2.07 0.21; C -1.50 -0.71 -1.44; C -1.45 0.31 1.75; C 1.15 1.63 -1.17; C -2.36 -0.43 -0.42; C 0.96 0.77 2.13; C 0.22 -1.69 1.87; C 0.60 2.31 0.91; C -1.76 1.74 1.11; H 2.66 -0.18 -0.54; H 0.85 -0.23 -2.64; H -2.50 -1.24 0.26; H -1.50 -0.24 -2.41; H -0.95 1.83 -1.99; C -1.05 -2.84 -0.09; C -1.09 -2.45 1.47; C 1.72 2.55 -0.10; H 1.65 1.52 -2.12; C 0.08 -2.16 -2.45; C 0.72 2.24 2.40; C 2.40 0.48 2.34; C -2.48 -0.53 2.36; C 1.06 -1.20 -3.09; C 3.54 -0.12 0.09; C -3.52 0.50 -0.37"}}}, "+1": {"mean_from_its_crystal_eV": {"r²SCAN": 1.08, "r²SCAN+rVV10": 0.98, "PBEsol": 1.07}, "mean_from_the_free_atom_eV": {"r²SCAN": -3.56, "r²SCAN+rVV10": -3.89, "PBEsol": -4.75, "HSE06": -3.03, "DD-PBE0": -2.95}, "r²SCAN_lowest_sites": {"cell 1": {"from_its_crystal_eV": 1.61, "the_same_in_VASP_6.6.1_eV": 1.61, "charge_correction_in_that_eV": 0.48, "film's_bonds_changed": {"broken": {"C–C": 1}}, "neighbours_Å": "C 2.14, C 2.19, C 2.23, C 2.23, C 2.25, C 2.28, C 2.29", "guest's_Bader_charge_e": 1.62, "cell's_moment_μB": 1.0, "guest's_Hirshfeld_moment_μB": 0.75, "highest_filled_level": {"over_the_film's_valence_edge_eV": -0.69, "share_on_the_guest": 0.56}, "atoms_within_3.6_Å_of_the_guest_xyz": "C -0.02 -0.34 2.11; C 0.95 1.32 -1.48; C 0.74 -1.40 1.56; C 0.95 -0.96 -1.78; C 1.75 0.14 -1.41; C 0.36 -2.20 0.49; C -1.51 -0.63 -1.60; H -1.11 -0.52 2.11; C -0.28 -0.48 -2.53; C -2.11 0.60 -1.39; C -1.05 -2.41 0.08; C -1.84 -1.89 -0.89; C -0.11 1.09 -2.60; H 1.35 2.30 -1.27; H 1.77 -1.48 1.89; C -1.46 1.59 -2.22; H 3.24 -0.60 -0.09; C 3.18 -0.09 -1.06; C -3.15 1.07 -0.53; C 0.57 0.16 3.40; H -1.07 3.24 0.50; H -1.60 1.39 2.74; C 1.40 -3.28 0.17; H -3.55 0.43 0.24; C 1.52 -2.17 -2.43; H 1.63 0.38 3.19"}, "cell 2": {"from_its_crystal_eV": 0.55, "charge_correction_in_that_eV": 0.5, "film's_bonds_changed": {"broken": {"C–H": 1}, "made": {"C–H": 1}}, "neighbours_Å": "H 1.92, H 2.10, C 2.10, C 2.12, C 2.22, C 2.30, C 2.30, C 2.32, H 2.36, C 2.44", "guest's_Bader_charge_e": 1.58, "cell's_moment_μB": 1.0, "guest's_Hirshfeld_moment_μB": 0.66, "highest_filled_level": {"over_the_film's_valence_edge_eV": -0.58, "share_on_the_guest": 0.53}, "lowest_empty_level": {"over_the_film's_valence_edge_eV": 0.21, "share_on_the_guest": 0.3}, "atoms_within_3.6_Å_of_the_guest_xyz": "H -0.11 -1.91 -0.16; H 2.02 -0.37 -0.43; C 0.47 1.68 -1.16; C -1.83 -0.69 -0.82; C -0.95 1.71 -1.04; C -1.29 1.87 0.34; C -0.83 -0.47 2.10; C 0.22 0.53 2.25; H 0.23 -0.44 -2.30; C -1.10 -2.00 -0.74; C -0.12 2.20 1.04; C 1.03 2.44 0.05; C -2.32 0.02 1.62; H -2.12 -0.46 -1.84; C 2.84 -0.32 0.31; H 0.95 1.73 -2.12; C -2.89 -0.55 0.22; H -1.65 1.64 -1.86; C -0.65 -1.87 2.22; C 1.67 0.28 2.54; C 2.64 0.69 1.40; C 0.40 -1.43 -2.76; C -2.48 1.54 1.22; C -0.02 2.03 2.53; C -0.63 -2.37 -2.15; C 2.34 2.14 0.84; H 2.95 -1.32 0.74; H 1.86 -0.77 2.80; C 1.86 -1.75 -2.37; C -1.81 -3.09 0.20"}}}, "+2": {"mean_from_its_crystal_eV": {"r²SCAN": 3.21, "r²SCAN+rVV10": 3.08, "PBEsol": 3.17}, "mean_from_the_free_atom_eV": {"r²SCAN": -1.44, "r²SCAN+rVV10": -1.8, "PBEsol": -2.66, "HSE06": -0.89, "DD-PBE0": -0.8}, "r²SCAN_lowest_sites": {"cell 1": {"from_its_crystal_eV": 3.9, "the_same_in_VASP_6.6.1_eV": 3.92, "charge_correction_in_that_eV": 1.81, "film's_bonds_changed": "none", "neighbours_Å": "H 2.21, C 2.24, C 2.24, C 2.26, C 2.36, H 2.36, C 2.45, C 2.49, C 2.50, C 2.91", "guest's_Bader_charge_e": 1.49, "cell's_moment_μB": 2.0, "guest's_Hirshfeld_moment_μB": 1.45, "highest_filled_level": {"over_the_film's_valence_edge_eV": -1.73, "share_on_the_guest": 0.56}, "lowest_empty_level": {"over_the_film's_valence_edge_eV": -0.74, "share_on_the_guest": 0.52}, "atoms_within_3.6_Å_of_the_guest_xyz": "H -0.46 -0.64 -2.06; C 0.92 0.20 2.03; C 1.92 -0.28 1.12; C 0.40 -1.29 -1.82; C 0.38 1.46 1.82; H -2.13 -0.99 -0.27; C 0.72 2.28 0.56; C 1.80 1.70 -0.30; C -0.55 2.42 -0.34; C 2.51 0.66 0.20; H -0.31 2.43 -1.40; C 2.34 -1.55 0.73; C -0.23 -2.89 0.15; H 0.61 -0.40 2.88; C 0.09 -2.70 -1.35; C -1.31 -2.56 0.92; C -2.52 -1.74 0.45; H -2.73 0.06 1.70; C 1.52 -1.22 -2.58; H 1.21 0.73 -3.03; H 1.61 2.08 -2.40; C -1.64 3.18 -0.01"}, "cell 2": {"from_its_crystal_eV": 2.51, "charge_correction_in_that_eV": 1.85, "film's_bonds_changed": {"broken": {"C–H": 1}, "made": {"C–H": 1}}, "neighbours_Å": "H 1.91, C 2.08, C 2.10, H 2.15, C 2.24, C 2.26, C 2.28, C 2.32, H 2.38, C 2.40", "guest's_Bader_charge_e": 1.69, "cell's_moment_μB": 0, "lowest_empty_level": {"over_the_film's_valence_edge_eV": -1.41, "share_on_the_guest": 0.52}, "atoms_within_3.6_Å_of_the_guest_xyz": "H -0.05 -1.89 -0.21; C -1.76 -0.65 -0.90; C 0.50 1.68 -1.16; H 2.07 -0.29 -0.49; C -0.75 -0.42 2.07; C -0.92 1.79 -1.04; C -1.24 1.88 0.33; C 0.28 0.60 2.22; C -1.04 -1.97 -0.80; H 0.30 -0.42 -2.32; C -0.03 2.16 1.04; C 1.09 2.46 0.03; C -2.25 0.07 1.57; H -2.05 -0.43 -1.92; C -2.82 -0.48 0.15; H 0.98 1.66 -2.13; C -0.59 -1.83 2.18; C 2.90 -0.25 0.25; H -1.63 1.73 -1.85; C 1.74 0.33 2.49; C 2.70 0.74 1.35; C -2.43 1.59 1.20; C 0.48 -1.40 -2.79; C -0.55 -2.35 -2.19; C 0.05 2.09 2.54; H 2.99 -1.27 0.65; C 2.41 2.19 0.80; H 1.91 -0.72 2.74; C -1.75 -3.04 0.15; H -3.18 -1.48 0.33; C 1.94 -1.71 -2.41"}}}}, "doubts": ["Some of these results are doubtful; see the notes after them."], "notes_on_the_results": {"doubts": ["No lower charge than the stablest was tried.", "At charge +2, the cells' sites rank quite differently in PBEsol than in r²SCAN, so the mean there is probably too high, and its levels unsure."]}, "run_times": ["relaxations with a learned potential, and not DFT, 12 runs (151 atoms): 7 to 37 s each on one shared H100.", "relaxations at each charge, in r²SCAN at the searches' cutoff, in our DFT code, 2 runs (151 atoms): 159 to 168 s each on one H100.", "single points in r²SCAN, then r²SCAN+rVV10, then PBEsol, with the search for lower states, in our DFT code, 8 runs (150 to 151 atoms): 64 to 231 s each on 8 vCPUs (AMD EPYC, AMD EPYC 9755).", "single points in HSE06, then DD-PBE0, with the search for lower states, in our DFT code, 2 runs (150 atoms): 14 s each on one H200.", "single points in HSE06, then DD-PBE0, with the search for lower states, in our DFT code, 6 runs (151 atoms): 25 to 29 s each on one H100.", "relaxations of the film with the guest taken out, in r²SCAN at the searches' cutoff, in our DFT code, 2 runs (150 atoms): 196 to 236 s each on 4 vCPUs (AMD EPYC 9755).", "single points in r²SCAN, with the search for lower states, in our DFT code (150 atoms): 378 s on 8 vCPUs (AMD EPYC 9755).", "the free atom in r²SCAN, in our DFT code (1 atoms): 245 s on 8 vCPUs (AMD EPYC).", "the free atom in r²SCAN+rVV10, in our DFT code (1 atoms): 95 s on 8 vCPUs (AMD EPYC).", "the free atom in PBEsol, in our DFT code (1 atoms): 60 s on 8 vCPUs (AMD EPYC).", "the free atom in HSE06, in our DFT code (1 atoms): 80 s on 8 vCPUs (AMD EPYC).", "the free atom in DD-PBE0, in our DFT code (1 atoms): 128 s on 8 vCPUs (AMD EPYC 9755).", "the guest's own crystal, relaxed in r²SCAN, in our DFT code (2 atoms): 14 s on 8 vCPUs (AMD EPYC).", "the guest's own crystal, relaxed in r²SCAN+rVV10, in our DFT code (2 atoms): 18 s on 8 vCPUs (AMD EPYC).", "the guest's own crystal, relaxed in PBEsol, in our DFT code (2 atoms): 10 s on 8 vCPUs (AMD EPYC)."]}